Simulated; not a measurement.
{"formula": "GdCuSn", "space_group": "P6_3mc", "property": "band gap", "method": {"name": "HSE06, without phonons or spin–orbit coupling", "program": "dft", "known_error": "In our tests HSE06 closed several narrow gaps, of up to 0.3 eV, and an optical one of 0.75 eV. A zero can also be false where the real crystal has a lower symmetry."}, "notes": ["The remaining notes are on the crystal's structure and ground state.", "A real form can lie above another if it is made at high pressure or temperature. DFT can also misrank two forms, as r²SCAN puts rutile above anatase, and hcp Co above bcc.", "r²SCAN can choose the wrong magnetic order in a metal."], "structure": {"cell": {"a": 4.539, "c": 7.38}, "sites": [["Gd", "2a", 0, 0, 0], ["Cu", "2b", "1/3", "2/3", 0.1818], ["Sn", "2b", "1/3", "2/3", 0.7688]], "relaxed_in": "r²SCAN", "starting_structure": "a calculated one from the Materials Project"}, "values": {"band_gap_eV": 0.0}, "ground_state": {"method": "r²SCAN", "program": "dft", "energy_above_hull_meV_per_atom": 6, "band_gap_eV": 0.0, "band_gap_with_spin_orbit_eV": 0.0, "magnetic_order": "antiferromagnetic"}, "notes_on_the_results": {"notes": ["The remaining notes are on the crystal's structure and ground state.", "The crystal lies 6 meV per atom above another structure of this formula, one built by analogy with a form of GdAuSn, in space group F-43m."]}, "run_times": {"this_property": ["HSE06 single point with band energies (12 atoms, 72 k-points, bands at 4 k-points, spin-polarised): 11 min on 16 vCPUs (AMD EPYC).", "HSE06 single point with band energies (12 atoms, 72 k-points, bands at 4 k-points, spin-polarised): 5.3 min on 32 vCPUs (AMD EPYC).", "PBEsol+U single point, 2 runs (12 atoms, 8 k-points, spin-polarised): 8 to 13 s each on 4 vCPUs (AMD EPYC).", "PBEsol+U search for the lowest filling of the orbitals (12 atoms, 8 k-points, spin-polarised, light settings): 44 s on 4 vCPUs (AMD EPYC).", "Together these used 5.8 vCPU-hours."]}}